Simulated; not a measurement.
{"formula": "Y6Co2Zn", "space_group": "Immm", "property": "orbital make-up of the electronic states", "method": {"name": "r²SCAN, with Löwdin's projections of the states", "program": "our DFT code", "known_error": "In our tests on 61 crystals, our DFT code and VASP agreed within 0.05 eV on a centre and 1 point on a share nine times in ten, but another choice of orbitals often changes a share by 10 to 60% of itself, and typically moves a centre by 0.1 eV, or by 0.3 for an early metal's d and 0.7 for a metal's p."}, "notes": ["Our DFT code projects the states on free atoms' orbitals, made orthogonal by Löwdin's method, and our own script averages over energy, so counts and shares are approximate.", "A shell's centre is the mean energy of the middle 80% of its filled states, over all its element's atoms, and its marks are the means around their 10% and 90% points. Its count includes its share of the bonds, so a formally empty shell has one too.", "In our tests against measurement (in arXiv:1505.05245 and arXiv:2007.11150), r²SCAN put the d states of Zn and Cd 1.6 to 3.2 eV too high.", "Energies are from the Fermi level, and states are counted down to −12 eV, or −17 for Y 4d and Zn 3d. A shell may have gaps between its marks, so its centre is a mean and needn't be a level. Weight in a distant band can pull a mark far out, and the centre too.", "Densities of states are of both spins, and are converged to about 5%, except beside narrow peaks and in dips. Those at the Fermi level are averaged over about 0.1 eV, so beside a steep edge they take in its tail.", "The rest of the states lies in shells that aren't named, such as most elements' outer s, or in no orbital, as between the atoms. Most metals' empty p shells aren't projected on, so their neighbours' counts and shares take in part of that weight.", "The d shell of Y is wide enough to take in part of the neighbours' states, so its weight in the filled states and at the Fermi level can be too high.", "The remaining notes are on the crystal's structure and ground state.", "r²SCAN puts the magnetic metals Cr, Fe and Co too low in energy beside many of their compounds, so one that has been made can seem unstable, most of all where that element is among its competing phases.", "r²SCAN can give a metal moments that are too large, or that the real one lacks, and can choose the wrong order."], "caution": "The crystal's structure or ground state is in some doubt; see the notes after the results.", "structure": {"cell": {"a": 9.391, "b": 9.601, "c": 9.925}, "sites": [["Y", "8l", 0, 0.2986, 0.2279], ["Y", "8m", 0.2019, 0, 0.1802], ["Y", "8n", 0.285, 0.3177, 0], ["Co", "4g", 0, 0.1184, 0], ["Co", "4i", 0, 0, 0.3911], ["Zn", "2b", 0, 0.5, 0.5], ["Zn", "2d", 0.5, 0, 0.5]], "relaxed_in": "r²SCAN", "starting_structure": "a calculated one from the Open Quantum Materials Database"}, "values": {"filled_shells": {"Y 4d": {"electrons_per_atom": 2.2, "centre_eV": -1.36, "lower_mark_eV": -3.2, "upper_mark_eV": -0.2}, "Co 3d": {"electrons_per_atom": 7.9, "centre_eV": -1.93, "lower_mark_eV": -3.1, "upper_mark_eV": -0.7}, "Zn 3d": {"electrons_per_atom": 9.9, "centre_eV": -6.86, "lower_mark_eV": -7.2, "upper_mark_eV": -6.6}}, "states_at_the_fermi_level_per_eV_per_atom": 0.78, "mean_states_per_eV_per_atom_in_ranges_from_the_fermi_level": {"−1.5 to 0 eV": 1.04, "−0.3 to 0 eV": 0.92, "0 to 0.3 eV": 0.77, "0 to 1.5 eV": 1.15}, "shares_at_the_fermi_level_percent": {"Y 4d": 64, "Co 3d": 15, "the rest": 21}, "states_at_the_fermi_level_per_eV_per_atom_of_its_element": {"Y 4d": 0.75, "Co 3d": 0.54, "Zn 3d": 0.011}}, "ground_state": {"method": "r²SCAN", "program": "our DFT code", "energy_above_hull_meV_per_atom": 20, "magnetic_order": "antiferromagnetic", "kind_of_order_is_decided_in_this_method": false}, "notes_on_the_results": {"notes": ["Within 1.5 eV of the Fermi level the density of states, per eV and atom and averaged over about 0.1 eV, is highest (1.59) at +1.35 eV. Within 1.5 eV of the Fermi level it is lowest (0.62) at +0.40 eV.", "The remaining notes are on the crystal's structure and ground state.", "The magnetic order is undecided, since the lowest states are too close to rank with confidence."]}, "run_times": {"this_property": ["Our DFT code, r²SCAN single point with density of states (36 atoms, 4×4×4 k-mesh, 7×7×7 k-mesh for the density of states, spin-polarised): 12 min on 16 vCPUs (AMD EPYC)."]}}